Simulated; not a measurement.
{"formula": "SrLaAuSe2S", "space_group": "Cmcm", "property": "band gap", "method": {"name": "HSE06, without phonons or spin–orbit coupling, but for the values that name the coupling", "program": "dft", "known_error": "In our tests on 150 semiconductors to which it gave 1 to 4 eV, HSE06 missed the measured gap by 0.3 eV on average, and was up to about 1 eV too narrow in ionic ones."}, "notes": ["The change that spin–orbit coupling makes to the gap is from HSE06 made self-consistent with it.", "In our tests on 16 gaps under 4 eV, HSE06 with the coupling was 0.2 eV narrower than measured on average, and it can be 1 eV narrower in an ionic crystal."], "structure": {"cell": {"a": 4.209, "b": 13.619, "c": 10.739}, "sites": [["Sr", "4c", 0, 0.2572, 0.25], ["La", "4a", 0, 0, 0], ["Au", "4c", 0, 0.5266, 0.25], ["Se", "8f", 0, 0.3492, 0.5653], ["S", "4c", 0, 0.9156, 0.25]], "relaxed_in": "r²SCAN+rVV10", "starting_structure": "a calculated one from the Open Quantum Materials Database"}, "values": {"band_gap_eV": 2.09, "gap_type": "direct", "valence_top_at": "Γ", "conduction_bottom_at": "Γ", "least_direct_gap_eV": 2.09, "band_gap_with_spin_orbit_eV": 2.03, "least_direct_gap_with_spin_orbit_eV": 2.03}, "ground_state": {"method": "r²SCAN+rVV10", "program": "dft", "energy_above_hull_meV_per_atom": 78, "band_gap_eV": 1.58, "band_gap_with_spin_orbit_eV": 1.53, "magnetic_order": "none"}, "run_times": {"this_property": ["HSE06 single point with band energies (12 atoms, 48 k-points, bands at 1 k-point): 32 s on 16 vCPUs (AMD EPYC).", "HSE06 single point (12 atoms, 12 k-points): 11 s on 16 vCPUs (AMD EPYC).", "HSE06+SOC single point (12 atoms, 12 k-points): 73 s on 16 vCPUs (AMD EPYC).", "Together these used 31 vCPU-minutes."]}}